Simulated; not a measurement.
{"formula": "Zr3Fe20B6", "space_group": "Fm-3m", "property": "Bader charges", "method": {"name": "r²SCAN, with Bader's analysis of the density", "program": "our DFT code", "known_error": "In our tests on over 100 crystals, our DFT code's and VASP's mean charges of an element differed by 0.01 e in the median, and by about 0.3 e at most, in perchlorates, where our DFT code's match a calculation with all the electrons."}, "notes": ["Sites are numbered by element in the order of the structure's list, and are given only where an element's atoms differ by 0.05 e or more.", "A Bader charge is not an oxidation state: in a salt it's usually smaller, and in an alloy it also counts how the atoms share the space.", "Our own script averages the atoms' charges, and gives any maximum of the density on a bond between two like atoms of a non-metal or metalloid to those atoms.", "Electrons between the atoms, as in an electride, count as an atom's unless the density has a maximum there.", "The remaining notes are on the crystal's structure and ground state.", "r²SCAN puts the magnetic metals Cr, Fe and Co too low in energy beside many of their compounds, so one that has been made can seem unstable, most of all where that element is among its competing phases.", "r²SCAN can give a metal moments that are too large, or that the real one lacks, and can choose the wrong order."], "values": {"mean_charges_e": {"Zr": 1.48, "Fe": 0.07, "B": -0.97}, "charges_of_unlike_sites_e": {"Fe1": 0.14, "Fe2": 0.03}, "mean_basin_volumes_Å3": {"Zr": 12.7, "Fe": 11.5, "B": 9.4}}, "structure": {"cell": {"a": 10.902}, "sites": [["Zr", "4a", 0, 0, 0], ["Zr", "8c", 0.25, 0.25, 0.25], ["Fe", "32f", 0.3878, 0.3878, 0.3878], ["Fe", "48h", 0, 0.1758, 0.1758], ["B", "24e", 0.2669, 0, 0]], "relaxed_in": "r²SCAN", "starting_structure": "a calculated one from the Alexandria database"}, "ground_state": {"method": "r²SCAN", "program": "our DFT code", "energy_above_hull_meV_per_atom": 137, "magnetic_order": "ferrimagnetic"}, "run_times": {"this_property": ["Our DFT code, r²SCAN single point with Bader charges (29 atoms, 7×7×7 k-mesh, spin-polarised): 1.9 min on 16 vCPUs (Intel Xeon)."]}}